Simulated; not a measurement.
{"formula": "BaCuMg2S4", "space_group": "Cmcm", "property": "electric field gradients and quadrupole couplings", "method": {"name": "r²SCAN", "program": "dft", "known_error": "In our tests on 74 crystals, 83 quadrupole couplings of various elements lay typically 10% from the measured ones, and within 25% four times in five, though small ones can be far off."}, "notes": ["The gradients are for atoms at rest. Vzz is the tensor's principal value of largest size. A coupling is the size of eQVzz/h, for the isotope's tabulated quadrupole moment Q (Stone, IAEA, INDC(NDS)-0833, 2021). A site's number counts its element's sites in the structure's order."], "caution": "Some of these results are doubtful; see the notes after them.", "values": {"sites": {"Ba": {"Vzz_1e21_V_per_m2": -3.43, "asymmetry": 0.77, "isotope": "137Ba", "quadrupole_coupling_size_MHz": 19.6, "highest_NQR_line_MHz": 10.7}, "Cu": {"Vzz_1e21_V_per_m2": -3.31, "asymmetry": 0.78, "Vzz_axis": "along c", "isotope": "63Cu", "quadrupole_coupling_size_MHz": 17.6, "highest_NQR_line_MHz": 9.64}, "Mg": {"Vzz_1e21_V_per_m2": 0.6, "asymmetry": 0.17, "isotope": "25Mg", "quadrupole_coupling_size_MHz": 2.91, "highest_NQR_line_MHz": 0.868}, "S1": {"Vzz_1e21_V_per_m2": 2.26, "asymmetry": 0.72, "isotope": "33S", "quadrupole_coupling_size_MHz": 3.79, "highest_NQR_line_MHz": 2.05}, "S2": {"Vzz_1e21_V_per_m2": 5.81, "asymmetry": 0.05, "isotope": "33S", "quadrupole_coupling_size_MHz": 9.75, "highest_NQR_line_MHz": 4.88}, "S3": {"Vzz_1e21_V_per_m2": 5.17, "asymmetry": 0.36, "isotope": "33S", "quadrupole_coupling_size_MHz": 8.68, "highest_NQR_line_MHz": 4.43}}}, "structure": {"cell": {"a": 3.828, "b": 13.15, "c": 13.149}, "sites": [["Ba", "4c", 0, 0.1159, 0.25], ["Cu", "4c", 0, 0.841, 0.25], ["Mg", "8f", 0, 0.3742, 0.0512], ["S", "4a", 0, 0, 0], ["S", "4c", 0, 0.4308, 0.25], ["S", "8f", 0, 0.2565, 0.6077]], "relaxed_in": "r²SCAN", "starting_structure": "a calculated one from the Alexandria database"}, "ground_state": {"method": "r²SCAN", "program": "dft", "energy_above_hull_meV_per_atom": 103, "magnetic_order": "none"}, "notes_on_the_results": {"notes": ["By Löwdin's projections, Cu's d orbitals hold 9.62 electrons, and dxy + dx²−y² − (dxz + dyz)/2 − dz² is −0.08, with z along the axis of Vzz. These counts move charge from anions to cations, so they compare only between sites with like neighbours, and to about 0.03 electron. A positive imbalance makes Vzz more positive, but uneven p orbitals, which aren't counted, often outweigh it.", "At Ba, Mg, S1, S2 and S3, a coarser mesh of k-points may change the gradient by up to a quarter, or by 0.04 × 10²¹ V/m² where it is small."]}, "run_times": {"this_property": ["r²SCAN single point with electric field gradients, 2 runs (16 atoms): 16 s (324 k-points) and 23 s (640 k-points) on 16 vCPUs (AMD EPYC).", "r²SCAN single point (16 atoms, 324 k-points): 12 s on 16 vCPUs (AMD EPYC).", "Together these used 14 vCPU-minutes."]}}